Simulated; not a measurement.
{"formula": "RbCr4TiSe8", "space_group": "C2/m", "property": "plasma frequency and Fermi velocity", "method": {"name": "r²SCAN", "program": "The DFT code and BoltzTraP2 26.3.1", "known_error": "In our tests on 28 metals, its plasma frequencies missed the measured ones by 13% in the median and were mostly too high, most of all in the magnets Fe and FeSn, at 1.7 and 2.6 times the measured."}, "notes": ["BoltzTraP2 interpolated the bands from 514 irreducible k-points. The sums over the Fermi surface are at 300 K, without spin–orbit coupling. The plasma frequency is Drude's, unscreened. All electrons are taken to have one mean free path λ, which isn't calculated. Correlations that make electrons heavier are left out.", "These are the figures of the magnetic order that is given, and can change much with that order.", "The remaining notes are on the crystal's structure and ground state.", "r²SCAN can give a metal moments that are too large, or that the real one lacks, and can choose the wrong order."], "caution": "Some of these results are doubtful; see the notes after them.", "values": {"plasma_frequency_eV": 0.3, "rms_fermi_velocity_1e5_m_per_s": 1.01, "resistivity_times_mean_free_path_1e-16_ohm_m2": 622, "lowest_plasma_frequency_eV": 0.23, "highest_plasma_frequency_eV": 0.36, "resistivity_times_mean_free_path_along_best_axis_1e-16_ohm_m2": 487, "resistivity_times_mean_free_path_along_worst_axis_1e-16_ohm_m2": null, "spin_polarisation_of_current_percent": 100}, "structure": {"cell": {"a": 18.884, "b": 3.684, "c": 9.205, "beta": 103.77}, "sites": [["Rb", "2a", 0, 0, 0], ["Cr", "4i", 0.1586, 0, 0.4807], ["Cr", "4i", 0.2058, 0, 0.8367], ["Ti", "2d", 0, 0.5, 0.5], ["Se", "4i", 0.0763, 0, 0.6624], ["Se", "4i", 0.2621, 0, 0.3459], ["Se", "4i", 0.3297, 0, 0.0104], ["Se", "4i", 0.411, 0, 0.6734]], "relaxed_in": "r²SCAN", "starting_structure": "a calculated one, made by putting other elements into a structure from the Materials Project or the Crystallography Open Database and relaxing it with the learned potential PET-OMat"}, "ground_state": {"method": "r²SCAN", "program": "dft", "energy_above_hull_meV_per_atom": 14, "magnetic_order": "ferromagnetic"}, "notes_on_the_results": {"notes": ["The plasma frequency is 0.36 eV at 14° from [101], 0.31 along b and 0.23 at 25° from [10−1], with a root mean square of 0.30.", "The resistivity times λ is 487 × 10⁻¹⁶ Ω m² at 13° from [101], 565 along b and 1000 at 26° from [10−1], with a harmonic mean of 622. A product of over 999 isn't given as a value, since it is only rough, and the k-mesh's noise can make it far too low.", "The mean plasma frequency is 0.30 eV for the majority spin and 0.00 eV for the minority spin, which add in squares. In these sums the two spins have 0.08 and 0.00 states per eV and atom. With one relaxation time, the current's spin polarisation is 100%, in favour of the majority spin.", "In this method it has few carriers, whose number rests on a slight overlap of the bands, so these figures are only rough.", "The remaining notes are on the crystal's structure and ground state.", "The ground state's bands, in r²SCAN, touch or overlap only slightly, and that functional can close a real gap."]}, "run_times": {"this_property": ["r²SCAN single point with band energies, 6 runs (14 atoms, 432 k-points, spin-polarised): from 1.8 min (bands at 74 k-points) to 2.7 min (bands at 257 k-points) on 16 vCPUs (Intel Xeon), summing to 12 min.", "BoltzTraP2, band interpolation and Boltzmann transport, 3 runs (14 atoms, 6 bands): from 2 s (74 irreducible k-points) to 3 s (514 irreducible k-points) on 4 vCPUs (AMD EPYC), summing to 8 s.", "Together these used 3.2 vCPU-hours."]}}